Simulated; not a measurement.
{"formula": "Ti5Ga11", "space_group": "P4mm", "property": "optical response and colour of a metal", "method": {"name": "r²SCAN", "program": "dft", "known_error": "In our tests on 21 metals, its reflectance near 633 nm missed the measured one by 4 percentage points in the median, but by 19 to 28 in copper, TiN and AuAl₂, and in an earlier test by 38 in VN."}, "notes": ["The spectrum is that of independent particles, without local fields or spin–orbit coupling. The free electrons' damping isn't calculated, but taken as 0.1 eV. The transitions between bands are smeared by 0.1 eV, and their lifetimes, which would smooth peaks and dips, are left out.", "A reflectance is a flat surface's at normal incidence, and the colour is that of its mirror reflection in daylight. They and ε are means over polarisations. The film is free-standing and has that mean ε, and the sunlight is AM1.5G. The sphere is far smaller than the wavelength, and a value for a range is a mean over photon energy.", "The lowest plasmon is taken as the first energy at which ε₁ rises through zero with an ε₂ under 2, or under 5 if that zero is sharp. The strongest peak of energy loss can lie far higher. Over 8 eV ε₁ often grazes zero, so the plasmon can be many eV wide, and another zero could have counted. Its energy hasn't been tested against measurement."], "values": {"unscreened_plasma_energy_of_free_electrons_eV": 3.42, "least_unscreened_plasma_energy_over_polarisations_eV": 1.84, "polarisation_of_plasmon_and_onset": "across c", "lowest_plasmon_eV": 15.35, "interband_onset_eV": null, "reflectance_percent": {"450 nm": 55, "550 nm": 54, "633 nm": 55, "650 nm": 55}, "permittivity_at_633_nm": {"ε1": 7.9, "ε2": 27}, "interband_ε2": {"0.5 eV": 50, "0.75 eV": 36, "1 eV": 28, "1.25 eV": 31, "1.5 eV": 29, "2 eV": 26, "3 eV": 22, "5 eV": 17}, "colour_CIELAB": {"L*": 78, "a*": 1, "b*": -1, "C*": 1}, "sunlight_absorbed_by_an_opaque_piece_percent": 44, "daylight_through_a_10_nm_film_percent": 17, "width_of_hyperbolic_range_eV": 0.0, "absorption_of_a_small_sphere_in_water_um2_per_um3": {"400 to 700 nm": 9.5, "700 to 1350 nm": 4.0}, "mean_interband_ε2_from_800_to_2500_nm": 34}, "structure": {"cell": {"a": 3.862, "c": 16.513}, "sites": [["Ti", "1a", 0, 0, 0], ["Ti", "1a", 0, 0, 0.2392], ["Ti", "1a", 0, 0, 0.4812], ["Ti", "1b", 0.5, 0.5, 0.4938], ["Ti", "1b", 0.5, 0.5, 0.7338], ["Ga", "1a", 0, 0, 0.7347], ["Ga", "1b", 0.5, 0.5, 0.2425], ["Ga", "1b", 0.5, 0.5, 0.9913], ["Ga", "2c", 0.5, 0, 0.1176], ["Ga", "2c", 0.5, 0, 0.3674], ["Ga", "2c", 0.5, 0, 0.6093], ["Ga", "2c", 0.5, 0, 0.8647]], "relaxed_in": "r²SCAN", "starting_structure": "a guess, made by putting other elements into another crystal's structure, and relaxing or resizing it with learned potentials"}, "ground_state": {"method": "r²SCAN", "program": "dft", "energy_above_hull_meV_per_atom": 38, "magnetic_order": "none"}, "notes_on_the_results": {"notes": ["The free electrons' plasma energy is 3.42 eV (4.0 across c and 1.8 along c). The plasmon is given for light polarised across c, where the crystal conducts best. That polarisation's ε₁ first rises through zero at 0.84 eV, but with an ε₂ of 30 that is too damped to count as a plasmon. The lowest zero that is sharp, or has little loss, is the plasmon at 15.35 eV.", "For light polarised across c, the ε₂ of the transitions between bands is already over 1 at 0.3 eV, the lowest energy that is looked at, so no onset is given. A clear window, in which it stays under 1 just above the plasmon, is looked for only where the plasmon lies under 5 eV.", "At 633 nm, depending on the polarisation, it reflects 54% across c and 57% along c, a contrast of 3 points.", "The absorption of a small sphere of it in water has no strong, clear peak between 0.5 and 5 eV, but rises to 30 μm² per μm³ by 5 eV. The sphere's plasmon needs ε₁ near −3.5 and a small ε₂.", "From 3.55 eV to 4.39 eV, ε₁ is negative for one polarisation and positive for another, and that is the widest of several such stretches. But to count as hyperbolic it has to be larger in size than ε₂ in both, and no such range is 0.05 eV wide. Within that stretch it comes nearest at 4.12 eV, where ε is −2.3 + 19i across c and 2.0 + 18i along c."]}, "run_times": {"this_property": ["r²SCAN single point with independent-particle optics (16 atoms, 256 k-points, 128-point k-mesh for the optics, 204 bands, k·p interpolation between the k-points): 7.3 min on 4 vCPUs (Intel Xeon)."]}}